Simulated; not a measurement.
{"formula": "HoSF", "space_group": "P4/nmm", "property": "effective masses", "method": {"name": "r²SCAN without spin–orbit coupling or phonons, as the bare bands' conductivity masses, averaged over each edge's carriers at 300 K", "program": "Our DFT code and BoltzTraP2 26.3.1", "known_error": "We have no test with 4f electrons in the core, and in our tests against HSE06 with spin–orbit coupling, r²SCAN's mean masses were 8% off for the electrons of 12 semiconductors and 13% off for the holes of nine, which were mostly too light."}, "notes": ["A carrier's mass is the harmonic mean over directions.", "The distance to the next band is the least at one k-point, among the states within 0.1 eV of the edge.", "Real 4f levels, which are left out, can lie within the gap, and then take the place of a band edge.", "Spin–orbit coupling splits a degenerate valence top, and can make the holes' density-of-states mass lighter.", "The remaining notes are on the crystal's structure and ground state.", "Ho is calculated as trivalent, with its 4f electrons held in the core, so their moment and levels are left out. Its PAW file is pslibrary's, regenerated with an added f projector that was set by agreement with VASP.", "The gap in r²SCAN is typically 20 to 30% too narrow, by our tests."], "caution": "The crystal's structure or ground state is in some doubt; see the notes after the results.", "structure": {"origin_choice": 2, "cell": {"a": 3.743, "c": 6.776}, "sites": [["Ho", "2c", 0.25, 0.25, 0.226], ["S", "2c", 0.25, 0.25, 0.6453], ["F", "2a", 0.75, 0.25, 0]], "relaxed_in": "r²SCAN", "starting_structure": "a measured one from the Crystallography Open Database"}, "values": {"electron_mass_mₑ": 0.38, "electron_masses_by_direction_mₑ": {"in the ab plane": 0.3, "along c": 0.92}, "electron_density_of_states_mass_mₑ": 0.43, "effective_density_of_conduction_states_at_300_K_per_cm3": 7.1e+18, "conduction_bottom_at": "Γ", "distance_to_the_next_conduction_band_eV": 1.62, "hole_mass_mₑ": 0.66, "hole_masses_by_direction_mₑ": {"in the ab plane": 0.45, "along c": 8.1}, "hole_density_of_states_mass_mₑ": 1.8, "effective_density_of_valence_states_at_300_K_per_cm3": 6.1e+19, "valence_top_at": "Γ", "distance_to_the_next_valence_band_eV": 0.0}, "ground_state": {"method": "r²SCAN", "program": "our DFT code", "energy_above_hull_meV_per_atom": 0, "magnetic_order_without_4f_moments": "none"}, "notes_on_the_results": {"notes": ["Two bands meet at the valence top.", "The remaining notes are on the crystal's structure and ground state.", "Learned potentials relaxed some other structures of this formula and put them higher, and DFT didn't calculate them, so one may still be lower."]}, "run_times": {"this_property": ["Our DFT code, r²SCAN single point with band energies, 7 runs (6 atoms, 100 k-points): from 4 s (bands at 1 k-point) to 12 s (bands at 320 k-points) on 4 vCPUs (AMD EPYC), summing to 55 s.", "BoltzTraP2, band interpolation and Boltzmann transport (6 atoms, 4 bands, 605 irreducible k-points): 24 s on 4 vCPUs (Intel Xeon).", "Together these used 5.3 vCPU-minutes."]}}